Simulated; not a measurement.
{"formula": "NbMoC", "space_group": "Fdd2", "property": "Bader charges", "method": {"name": "r²SCAN, with Bader's analysis of the density", "program": "our DFT code", "known_error": "In our tests on over 100 crystals, our DFT code's and VASP's mean charges of an element differed by 0.01 e in the median, and by about 0.3 e at most, in perchlorates, where our DFT code's match a calculation with all the electrons."}, "notes": ["A Bader charge is not an oxidation state: in a salt it's usually smaller, and in an alloy it also counts how the atoms share the space.", "Our own script averages the atoms' charges, and gives any maximum of the density on a bond between two like atoms of a non-metal or metalloid to those atoms.", "Electrons between the atoms, as in an electride, count as an atom's unless the density has a maximum there."], "structure": {"cell": {"a": 9.616, "b": 10.761, "c": 6.095}, "sites": [["Nb", "16b", 0.1207, 0.0793, 0], ["Mo", "16b", 0.1202, 0.0761, 0.4935], ["C", "16b", 0.001, 0.2447, 0.4966]], "relaxed_in": "r²SCAN", "starting_structure": "a calculated one from the Alexandria database"}, "values": {"mean_charges_e": {"Nb": 1.11, "Mo": 0.63, "C": -1.74}, "mean_basin_volumes_Å3": {"Nb": 14.0, "Mo": 15.2, "C": 10.3}}, "ground_state": {"method": "r²SCAN", "program": "our DFT code", "energy_above_hull_meV_per_atom": 84, "magnetic_order": "none"}, "run_times": {"this_property": ["Our DFT code, r²SCAN single point with Bader charges (12 atoms, 576 k-points): 61 s on 4 vCPUs (AMD EPYC)."]}}